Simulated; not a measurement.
{"formula": "NiTe", "space_group": "R-3m", "property": "shifts of the vibrations at Γ with pressure", "method": {"name": "harmonic modes at Γ, from force constants by displacements in r²SCAN+rVV10, in cells with 2% less and more volume, with the shape and atoms relaxed", "program": "The DFT code, with our own scripts for the modes and their slopes", "known_error": "In our only test on a metal, Sb, the slope was nearly twice the measured one, while in 14 insulators without moments, half of 62 measured slopes, all under 10 cm⁻¹ per GPa, were met within 0.4."}, "notes": ["A Grüneisen parameter is −d ln ν/d ln V, and a slope is that times the frequency over the bulk modulus, both at zero pressure and 0 K.", "In our tests, two codes' Grüneisen parameters differed by up to 0.15 for lines above 170 cm⁻¹, and mostly by up to 0.4 for those from 90 to 150, and none under 90 was compared. For a line near 90 cm⁻¹ that pressure softens fast, they were −5.9 and −4.4.", "In our tests on 20 non-magnetic metals in r²SCAN, 1.5 times the k-points along each axis changed the highest line's Grüneisen parameter by 3% or less in 18, and by 10 and 14% in the other two.", "The k-points can move a metal's low modes far: in our tests a denser mesh raised one by half in one metal, and made a large imaginary one real in another.", "The values leave out spin–orbit coupling.", "The remaining notes are on the crystal's structure and ground state.", "A real form can lie above another if it is made at high pressure or temperature. DFT can also misrank two forms, as r²SCAN puts rutile above anatase, and hcp Co above bcc."], "caution": "Some of these results are doubtful; see the notes after them.", "structure": {"cell": {"a": 3.821, "c": 19.919}, "sites": [["Ni", "6c", 0, 0, 0.1316], ["Te", "6c", 0, 0, 0.2577]], "relaxed_in": "r²SCAN+rVV10", "starting_structure": "a calculated one from the Materials Project"}, "values": {"highest_mode_slope_cm-1_per_GPa": 2.0, "highest_mode_gruneisen_parameter": 0.36, "least_gruneisen_parameter_of_modes_from_50_cm-1": 0.36, "modes": [{"frequency_cm-1": 81, "symmetry": "Eg", "allowed_in": "Raman", "gruneisen_parameter": 1.2, "slope_cm-1_per_GPa": 2.2, "kinetic_energy_and_motion": "Te 82%, Ni 18%"}, {"frequency_cm-1": 156, "symmetry": "A1g", "allowed_in": "Raman", "gruneisen_parameter": 1.0, "slope_cm-1_per_GPa": 3.5, "kinetic_energy_and_motion": "Te 100%"}, {"frequency_cm-1": 217, "symmetry": "Eu", "allowed_in": "infrared", "gruneisen_parameter": 0.61, "slope_cm-1_per_GPa": 3.0, "kinetic_energy_and_motion": "Ni 68%, Te 32%; stretches Ni–Te"}, {"frequency_cm-1": 231, "symmetry": "Eg", "allowed_in": "Raman", "gruneisen_parameter": 0.9, "slope_cm-1_per_GPa": 4.6, "kinetic_energy_and_motion": "Ni 82%, Te 18%; stretches Ni–Te"}, {"frequency_cm-1": 232, "symmetry": "A1g", "allowed_in": "Raman", "gruneisen_parameter": 0.7, "slope_cm-1_per_GPa": 3.6, "kinetic_energy_and_motion": "Ni 100%; stretches Ni–Te"}, {"frequency_cm-1": 248, "symmetry": "A2u", "allowed_in": "infrared", "gruneisen_parameter": 0.36, "slope_cm-1_per_GPa": 2.0, "kinetic_energy_and_motion": "Ni 68%, Te 32%; stretches Ni–Te"}], "bulk_modulus_GPa": 45, "percent_change_of_axes_for_1_percent_of_volume": {"a": 0.23, "c": 0.53}}, "measured": ["Measured on NiTe (P63/mmc): bulk modulus 103 GPa."], "ground_state": {"method": "r²SCAN+rVV10", "program": "dft", "energy_above_hull_meV_per_atom": 26, "magnetic_order": "none"}, "notes_on_the_results": {"notes": ["If it's really a metal, free electrons largely hide the infrared lines.", "A separate calculation of its harmonic spectrum, by frozen waves, found no imaginary mode at its own wavevectors.", "The remaining notes are on the crystal's structure and ground state.", "The crystal lies 26 meV per atom above another structure of this formula, one built by analogy with a form of NiSe, in space group R3m."]}, "run_times": {"this_property": ["r²SCAN+rVV10 relaxation in a fixed cell, 7 runs (4 atoms, 2,916 k-points): from 9 s (1 step) to 22 s (3 steps) on 16 vCPUs, summing to 1.7 min.", "r²SCAN+rVV10 finite-difference Γ-point phonons with their ground state, 3 runs (4 atoms, 2,916 k-points): 77 s to 2.6 min each on 16 vCPUs, summing to 6.3 min.", "Together these used 2.1 vCPU-hours."]}}